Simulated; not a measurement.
{"formula": "C6H5BKN3", "space_group": "P-1", "property": "electric field gradients and quadrupole couplings", "method": {"name": "r²SCAN+rVV10", "program": "dft", "known_error": "In our tests on 74 crystals, 83 quadrupole couplings of various elements lay typically 10% from the measured ones, and within 25% four times in five, though small ones can be far off."}, "notes": ["The gradients are for atoms at rest. Vzz is the tensor's principal value of largest size. A coupling is the size of eQVzz/h, for the isotope's tabulated quadrupole moment Q (Stone, IAEA, INDC(NDS)-0833, 2021). A site's number counts its element's sites in the structure's order.", "Our tests had no ²H, and no ¹⁴N in a molecule. Where water or a CH₃, NH₃ or NH₄ group turns, a measured coupling is an average, and can be far smaller.", "The remaining notes are on the crystal's structure and ground state.", "The gap in r²SCAN+rVV10 is typically 20 to 30% too narrow, by our tests."], "caution": "Some of these results are doubtful; see the notes after them.", "structure": {"cell": {"a": 9.332, "b": 9.961, "c": 9.918, "alpha": 79.97, "beta": 68.27, "gamma": 82.68}, "sites": [["K", "2i", 0.0461, 0.1446, 0.3131], ["K", "2i", 0.3568, 0.5898, 0.622], ["B", "2i", 0.1325, 0.6433, 0.2489], ["B", "2i", 0.3646, 0.0579, 0.7524], ["C", "2i", 0.0283, 0.5169, 0.3089], ["C", "2i", 0.0468, 0.7699, 0.3309], ["C", "2i", 0.1731, 0.6794, 0.0706], ["C", "2i", 0.2335, 0.4634, 0.9541], ["C", "2i", 0.2523, 0.069, 0.9155], ["C", "2i", 0.277, 0.5689, 0.9928], ["C", "2i", 0.2846, 0.6023, 0.2869], ["C", "2i", 0.3052, 0.9468, 0.6931], ["C", "2i", 0.3568, 0.2025, 0.6583], ["C", "2i", 0.3766, 0.2361, 0.2412], ["C", "2i", 0.4372, 0.1239, 0.1782], ["C", "2i", 0.4555, 0.9858, 0.2585], ["N", "2i", -0.0088, 0.8647, 0.389], ["N", "2i", 0.0441, 0.5775, 0.6572], ["N", "2i", 0.1731, 0.0786, 0.0351], ["N", "2i", 0.2669, 0.8611, 0.6516], ["N", "2i", 0.358, 0.31, 0.5915], ["N", "2i", 0.3962, 0.5709, 0.3128], ["H", "2i", 0.064, 0.6947, 0.0509], ["H", "2i", 0.1131, 0.4519, 0.9734], ["H", "2i", 0.228, 0.7766, 0.0331], ["H", "2i", 0.3173, 0.3845, 0.9029], ["H", "2i", 0.3337, 0.2333, 0.3595], ["H", "2i", 0.3672, 0.3341, 0.1766], ["H", "2i", 0.3995, 0.5733, 0.9717], ["H", "2i", 0.3838, 0.9815, 0.3747], ["H", "2i", 0.4193, 0.9076, 0.2148], ["H", "2i", 0.4797, 0.1324, 0.0591]], "relaxed_in": "r²SCAN+rVV10", "starting_structure": "a measured one from the Crystallography Open Database"}, "values": {"sites": {"K1": {"Vzz_1e21_V_per_m2": -1.71, "asymmetry": 0.65, "isotope": "39K", "quadrupole_coupling_size_MHz": 2.49, "highest_NQR_line_MHz": 1.33}, "K2": {"Vzz_1e21_V_per_m2": 1.5, "asymmetry": 0.85, "isotope": "39K", "quadrupole_coupling_size_MHz": 2.18, "highest_NQR_line_MHz": 1.21}, "B1": {"Vzz_1e21_V_per_m2": -0.89, "asymmetry": 0.04, "Vzz_axis": "towards a neighbouring C", "isotope": "11B", "quadrupole_coupling_size_MHz": 0.871, "highest_NQR_line_MHz": 0.436}, "B2": {"Vzz_1e21_V_per_m2": -0.85, "asymmetry": 0.03, "Vzz_axis": "towards a neighbouring C", "isotope": "11B", "quadrupole_coupling_size_MHz": 0.831, "highest_NQR_line_MHz": 0.416}, "C1": {"Vzz_1e21_V_per_m2": -5.45, "asymmetry": 0.04}, "C2": {"Vzz_1e21_V_per_m2": -5.4, "asymmetry": 0.02}, "C3": {"Vzz_1e21_V_per_m2": 0.54, "asymmetry": 0.29}, "C4": {"Vzz_1e21_V_per_m2": 2.28, "asymmetry": 0.49}, "C5": {"Vzz_1e21_V_per_m2": -5.15, "asymmetry": 0.03}, "C6": {"Vzz_1e21_V_per_m2": 3.38, "asymmetry": 0.45}, "C7": {"Vzz_1e21_V_per_m2": -5.28, "asymmetry": 0.05}, "C8": {"Vzz_1e21_V_per_m2": -5.51, "asymmetry": 0.03}, "C9": {"Vzz_1e21_V_per_m2": -5.3, "asymmetry": 0.05}, "C10": {"Vzz_1e21_V_per_m2": 2.39, "asymmetry": 0.41}, "C11": {"Vzz_1e21_V_per_m2": 3.32, "asymmetry": 0.48}, "C12": {"Vzz_1e21_V_per_m2": 0.47, "asymmetry": 0.9}, "N1": {"Vzz_1e21_V_per_m2": -8.27, "asymmetry": 0.08, "isotope": "14N", "quadrupole_coupling_size_MHz": 4.09, "highest_NQR_line_MHz": 3.15}, "N2": {"Vzz_1e21_V_per_m2": -8.23, "asymmetry": 0.04, "isotope": "14N", "quadrupole_coupling_size_MHz": 4.07, "highest_NQR_line_MHz": 3.09}, "N3": {"Vzz_1e21_V_per_m2": -8.67, "asymmetry": 0.05, "isotope": "14N", "quadrupole_coupling_size_MHz": 4.28, "highest_NQR_line_MHz": 3.27}, "N4": {"Vzz_1e21_V_per_m2": -8.2, "asymmetry": 0.1, "isotope": "14N", "quadrupole_coupling_size_MHz": 4.05, "highest_NQR_line_MHz": 3.14}, "N5": {"Vzz_1e21_V_per_m2": -8.43, "asymmetry": 0.08, "isotope": "14N", "quadrupole_coupling_size_MHz": 4.17, "highest_NQR_line_MHz": 3.21}, "N6": {"Vzz_1e21_V_per_m2": -8.52, "asymmetry": 0.07, "isotope": "14N", "quadrupole_coupling_size_MHz": 4.21, "highest_NQR_line_MHz": 3.23}, "H1": {"Vzz_1e21_V_per_m2": 2.78, "asymmetry": 0.03, "isotope": "2H", "quadrupole_coupling_size_MHz": 0.192, "highest_NQR_line_MHz": 0.146}, "H2": {"Vzz_1e21_V_per_m2": 2.95, "asymmetry": 0.06, "isotope": "2H", "quadrupole_coupling_size_MHz": 0.204, "highest_NQR_line_MHz": 0.156}, "H3": {"Vzz_1e21_V_per_m2": 2.77, "asymmetry": 0.03, "isotope": "2H", "quadrupole_coupling_size_MHz": 0.192, "highest_NQR_line_MHz": 0.145}, "H4": {"Vzz_1e21_V_per_m2": 2.9, "asymmetry": 0.05, "isotope": "2H", "quadrupole_coupling_size_MHz": 0.201, "highest_NQR_line_MHz": 0.153}, "H5": {"Vzz_1e21_V_per_m2": 2.82, "asymmetry": 0.05, "isotope": "2H", "quadrupole_coupling_size_MHz": 0.195, "highest_NQR_line_MHz": 0.149}, "H6": {"Vzz_1e21_V_per_m2": 2.93, "asymmetry": 0.05, "isotope": "2H", "quadrupole_coupling_size_MHz": 0.202, "highest_NQR_line_MHz": 0.154}, "H7": {"Vzz_1e21_V_per_m2": 2.82, "asymmetry": 0.05, "isotope": "2H", "quadrupole_coupling_size_MHz": 0.195, "highest_NQR_line_MHz": 0.149}, "H8": {"Vzz_1e21_V_per_m2": 2.73, "asymmetry": 0.03, "isotope": "2H", "quadrupole_coupling_size_MHz": 0.189, "highest_NQR_line_MHz": 0.143}, "H9": {"Vzz_1e21_V_per_m2": 2.76, "asymmetry": 0.03, "isotope": "2H", "quadrupole_coupling_size_MHz": 0.191, "highest_NQR_line_MHz": 0.145}, "H10": {"Vzz_1e21_V_per_m2": 2.83, "asymmetry": 0.05, "isotope": "2H", "quadrupole_coupling_size_MHz": 0.196, "highest_NQR_line_MHz": 0.149}}}, "ground_state": {"method": "r²SCAN+rVV10", "program": "dft", "energy_above_hull_meV_per_atom": 319, "magnetic_order": "none"}, "notes_on_the_results": {"notes": ["By Löwdin's projections, B1's p orbital along the axis of Vzz holds 0.81 electrons, and the two across it 0.78 each on average; B2's p orbital along the axis of Vzz holds 0.81 electrons, and the two across it 0.78 each on average. These counts move charge from anions to cations, so they compare only between sites with like neighbours, and to about 0.03 electron. In our tests an imbalance of under 0.2 electron followed the gradient poorly.", "Where the asymmetry is near 1, Vzz's sign and axis say little."]}, "run_times": {"this_property": ["r²SCAN+rVV10 single point with electric field gradients (64 atoms, 48 k-points): 38 s on 16 vCPUs (AMD EPYC).", "r²SCAN+rVV10 single point (64 atoms, 48 k-points): 59 s on 16 vCPUs (AMD EPYC).", "Together these used 26 vCPU-minutes."]}}